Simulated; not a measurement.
{"formula": "Cu2InGaO4", "space_group": "P-3m1", "property": "point defect", "of": {"defect": "Sn on In's site"}, "method": {"name": "HSE06 supercell at one k-point, with the atoms held where r²SCAN left them after a search in PBEsol, and corrected for its size", "program": "VASP 6.6.1, with our DFT code for the band gap and the permittivities, and pydefect 0.10.1 for the correction"}, "notes": ["Charges from +1 to −1 were calculated, in a supercell of 96 atoms whose images lie 10.9 Å apart. There, at one mean-value k-point, away from Γ, VASP relaxed nine defect structures with PBEsol, and then, with r²SCAN, the best at each charge that the defect held. A relaxation stops, often at its first step in the second functional, once it is predicted to gain under 4 meV more in the first or 8 meV in the second, and that gain is counted. One that runs out of steps may have up to 50 meV left. The size correction (after Kumagai and Oba) uses a static permittivity of 6.7 to 11.0 by axis.", "Only the nearest neighbours are listed, so longer bonds may be left out.", "A shallow level's depth isn't the hybrid's own, since the model takes its mass and permittivity from the study in r²SCAN.", "The remaining notes are on the crystal's structure and ground state.", "r²SCAN binds monovalent Cu in oxides too weakly against divalent Cu and the metal, by about 0.1 eV for each Cu atom in our test against measurement. So it makes Cu₂O unstable against CuO and Cu, though the real one is stable.", "r²SCAN puts Cu's and Ag's filled d levels too high, so such a compound's gap is typically 0.8 to 1.5 eV too narrow, and can close."], "caution": "Some of these results are doubtful; see the notes after them.", "values": {"host_band_gap_eV": 1.86, "stable_charges": [1, 0], "transition_levels": [{"charges": "+1/0", "above_valence_band_eV": 1.79, "below_conduction_band_eV": 0.07, "kind": "shallow donor"}]}, "structure": {"cell": {"a": 3.132, "c": 11.548}, "sites": [["Cu", "2d", "1/3", "2/3", 0.2584], ["In", "1a", 0, 0, 0], ["Ga", "1b", 0, 0, 0.5], ["O", "2d", "1/3", "2/3", 0.0992], ["O", "2d", "1/3", "2/3", 0.4177]], "relaxed_in": "r²SCAN", "starting_structure": "a calculated one from the Open Quantum Materials Database"}, "ground_state": {"method": "r²SCAN", "program": "our DFT code", "energy_above_hull_meV_per_atom": 66, "magnetic_order": "none"}, "notes_on_the_results": {"notes": ["VASP then ran HSE06 on two of the defect's structures and on the perfect cell, with the atoms held. Those are the states that were stable in r²SCAN or might become so, and the hybrid hasn't tested any other charge. The valence-band top is the perfect cell's highest level, moved by r²SCAN's step from its k-point to the true top, and the gap of 1.9 eV is HSE06's by our DFT code.", "As the Fermi level rises through the gap, the defect's charge goes from +1 to 0. (+1/0) is shallow: no deeper state of its electron was found, and a hydrogen-like model with a calculated band mass of 0.48 free-electron masses binds it by roughly 0.075 eV. No negative state was found to be stable in the gap.", "Counting from the valence-band top, the study from r²SCAN's energies, in the same gap, has (+1/0) shallow, about 0.075 eV from the conduction-band bottom by a hydrogen-like model.", "At a charge of +1, it has 6 O at 2.06 Å, where In had 6 O at 2.14 Å.", "In HSE06 some of the charge is in a band at a charge of 0, so that state is left out.", "At a charge of −1 the extra electrons spread widely from each of the search's usual starting structures that settled in PBEsol, whose conduction band lies too low. So three distorted starting structures were relaxed again at a k-point where that band lies 0.85 eV higher. None gave a settled structure with those electrons localised in the gap. A DX centre isn't ruled out.", "These further numbers aren't settled. A state at a charge of 0 isn't counted, since some of the charge is in a band. If it is counted, then by HSE06's own states, at +1 and 0, (+1/0) lies 0.04 eV inside the conduction band. The energy of so spread an electron depends on the cell. At its one k-point, the perfect crystal's lowest empty level lies 0.48 eV above the conduction-band bottom, and the electron gains up to 0.11 eV by exchange with itself."], "on_the_method": {"known_error": "Twenty donors' levels were 0.13 eV from measured ones on average, but the eight deeper than 0.1 eV were 0.3 off and the worst 1.2."}}, "run_times": {"this_property": ["Our DFT code, r²SCAN single point (8 atoms, 144 k-points): 7 s on 4 vCPUs (Intel Xeon Platinum 8488C).", "Our DFT code, HSE06 single point with band energies (8 atoms, 225 k-points, bands at 3 k-points): 48 s on 16 vCPUs (AMD EPYC).", "Our DFT code, r²SCAN single point with band energies (8 atoms, 225 k-points, bands at 4 k-points): 7 s on 4 vCPUs (AMD EPYC).", "Our DFT code, r²SCAN DFPT Γ-point phonons, permittivity and Born charges with their ground state (8 atoms, 225 k-points, further k-points of its own for the field's response): 33 s on 16 vCPUs (AMD EPYC).", "pydefect, finite-size charge corrections, 9 runs: 2 to 3 s each on 4 vCPUs, summing to 21 s.", "Its runs, timed or not, include those on the perfect crystal, and the semilocal search for the defect's structures."]}}